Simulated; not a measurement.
{"formula": "K4(H2P2O7)2·H2O", "space_group": "C2/c", "property": "orbital make-up of the electronic states", "method": {"name": "r²SCAN, with Löwdin's projections of the states", "program": "our DFT code", "known_error": "In our tests on 61 crystals, our DFT code and VASP agreed within 0.05 eV on a centre and 1 point on a share nine times in ten, but another choice of orbitals often changes a share by 10 to 60% of itself, and typically moves a centre by 0.1 eV, or by 0.3 for an early metal's d and 0.7 for a metal's p."}, "notes": ["Our DFT code projects the states on free atoms' orbitals, made orthogonal by Löwdin's method, and our own script averages over energy, so counts and shares are approximate.", "A shell's centre is the mean energy of the middle 80% of its filled states, over all its element's atoms, and its marks are the means around their 10% and 90% points. Its count includes its share of the bonds, so a formally empty shell has one too.", "What a shell has below the lowest energy that is counted, as in the 2s bands of N, O and F, is left out, so its count can be short.", "Energies are from the valence-band top, and states are counted down to −12 eV, or −17 for K 3p. A shell may have gaps between its marks, so its centre is a mean and needn't be a level. Weight in a distant band can pull a mark far out, and the centre too.", "The shares of the highest filled and the lowest empty state are means over any states that are degenerate with them. Those within 0.3 eV can differ, since a flatter band nearby can outweigh that state.", "The remaining notes are on the crystal's structure and ground state.", "The gap in r²SCAN is typically 20 to 30% too narrow, by our tests."], "caution": "Some of these results are doubtful; see the notes after them.", "values": {"filled_shells": {"K 3p": {"electrons_per_atom": 6.0, "centre_eV": -10.55, "lower_mark_eV": -10.6, "upper_mark_eV": -10.5}, "H 1s": {"electrons_per_atom": 0.4, "centre_eV": -6.72, "lower_mark_eV": -8.8, "upper_mark_eV": -3.6}, "P 3p": {"electrons_per_atom": 1.1, "centre_eV": -4.92, "lower_mark_eV": -8.7, "upper_mark_eV": -1.9}, "O 2p": {"electrons_per_atom": 5.0, "centre_eV": -2.49, "lower_mark_eV": -6.8, "upper_mark_eV": -0.3}}, "shares_within_0.3_eV_of_the_valence_band_top_percent": {"O 2p": 98, "P 3p": 1, "the rest": 2}, "shares_within_0.3_eV_of_the_conduction_band_bottom_percent": {"H 1s": 6, "O 2p": 3, "the rest": 92}, "shares_of_the_highest_filled_state_percent": {"O 2p": 98, "P 3p": 1, "the rest": 1}, "shares_of_the_lowest_empty_state_percent": {"H 1s": 5, "O 2p": 1, "the rest": 93}}, "structure": {"cell": {"a": 18.031, "b": 6.925, "c": 14.262, "beta": 121.07}, "sites": [["K", "8f", 0.0164, 0.2233, 0.3961], ["K", "8f", 0.2232, 0.4079, 0.3711], ["H", "8f", 0.0494, 0.4122, 0.7868], ["H", "8f", 0.0911, 0.2983, 0.65], ["H", "8f", 0.1461, 0.2398, 0.9665], ["P", "8f", 0.1409, 0.0937, 0.7846], ["P", "8f", 0.1697, 0.4456, 0.0939], ["O", "4e", 0, 0.5009, 0.25], ["O", "8f", 0.0828, 0.1565, 0.6608], ["O", "8f", 0.1112, 0.4856, 0.1377], ["O", "8f", 0.1142, 0.1009, 0.3003], ["O", "8f", 0.148, 0.2394, 0.0389], ["O", "8f", 0.1444, 0.2548, 0.8581], ["O", "8f", 0.1751, 0.4044, 0.5224], ["O", "8f", 0.2354, 0.0826, 0.7962]], "relaxed_in": "r²SCAN", "starting_structure": "a calculated one from the Materials Project"}, "ground_state": {"method": "r²SCAN", "program": "our DFT code", "energy_above_hull_meV_per_atom": 14, "magnetic_order": "none"}, "notes_on_the_results": {"notes": ["The highest energy at which K 3p holds most of the states is −10.42 eV, and the next band begins 0.55 eV above that.", "The rest of the states lies in shells that aren't named, such as most elements' outer s, or in no orbital, as between the atoms. At the conduction-band bottom it is so large that the named shells are a poor description. Most metals' empty p shells aren't projected on, so their neighbours' counts and shares take in part of that weight."]}, "run_times": {"this_property": ["Our DFT code, r²SCAN single point with density of states (58 atoms, 4×4×4 k-mesh, 9×9×9 k-mesh for the density of states): 8.9 min on 16 vCPUs (Intel Xeon)."]}}